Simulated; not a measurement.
{"formula": "Bi3AuO7", "space_group": "C222_1", "property": "band gap", "method": {"name": "HSE06, without phonons or spin–orbit coupling, but for the values that name the coupling", "program": "dft", "known_error": "In our tests on 27 semiconductors to which it gave under 1 eV, HSE06 missed the measured gap by 0.2 eV on average."}, "notes": ["The change that spin–orbit coupling makes to the gap is from HSE06 made self-consistent with it.", "In our tests on 16 gaps under 4 eV, HSE06 with the coupling was 0.2 eV narrower than measured on average, and it can be 1 eV narrower in an ionic crystal."], "caution": "Some of these results are doubtful; see the notes after them.", "values": {"band_gap_eV": 0.05, "gap_type": "direct", "valence_top_at": "Γ", "conduction_bottom_at": "Γ", "least_direct_gap_eV": 0.05, "band_gap_with_spin_orbit_eV": 0.1, "least_direct_gap_with_spin_orbit_eV": 0.1}, "structure": {"cell": {"a": 7.748, "b": 10.777, "c": 7.649}, "sites": [["Bi", "4a", 0.0244, 0, 0], ["Bi", "8c", 0.2355, 0.2622, 0.7549], ["Au", "4a", 0.498, 0, 0], ["O", "4b", 0, 0.1332, 0.25], ["O", "4b", 0, 0.569, 0.25], ["O", "4b", 0, 0.8616, 0.25], ["O", "8c", 0.1856, 0.3726, 0.035], ["O", "8c", 0.202, 0.3795, 0.4679]], "relaxed_in": "r²SCAN", "starting_structure": "a calculated one from the Alexandria database"}, "ground_state": {"method": "r²SCAN", "program": "dft", "energy_above_hull_meV_per_atom": 115, "band_gap_eV": 0.0, "band_gap_with_spin_orbit_eV": 0.0, "magnetic_order": "none"}, "notes_on_the_results": {"notes": ["In so narrow a gap the coupling may have inverted the bands, which this calculation doesn't check.", "The remaining notes are on the crystal's structure and ground state.", "The ground state's bands, in r²SCAN, touch or overlap only slightly, and that functional can close a real gap.", "Spin–orbit coupling takes the ground state's density of states at the Fermi level from 0.15 to 0.12 per eV per atom."]}, "run_times": {"this_property": ["HSE06 single point with band energies, 4 runs (22 atoms): from 79 s (48 k-points, bands at 4 k-points) to 89 s (48 k-points, bands at 8 k-points) on 16 vCPUs (Intel Xeon), summing to 5.5 min.", "HSE06+SOC single point with band energies, 5 runs (22 atoms, 48 k-points): from 12 min (bands at 2 k-points) to 22 min (bands at 6 k-points) on 16 vCPUs (Intel Xeon), summing to 88 min.", "Together these used 25 vCPU-hours."]}}